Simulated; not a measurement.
{"formula": "AgMn4O8", "space_group": "C2/m", "property": "band gap", "method": {"name": "HSE06, without phonons or spin–orbit coupling", "program": "dft", "known_error": "In our tests HSE06 and r²SCAN disagreed on which magnets are half-metals, as on Co₂MnSi and Co₂FeSi, and we have no test of one spin's gap against measurement."}, "notes": ["HSE06 exaggerates a metal's splitting of the spins, and can make a half-metal of one that really has no such gap, or no moments.", "The calculation keeps the crystal's symmetry, so it could miss a gap that needs orbitals or charges to order, or atoms to pair.", "The remaining notes are on the crystal's structure and ground state.", "The crystal lies 78 meV per atom above another structure of this formula, one from OQMD in space group I4/m.", "r²SCAN+U can choose the wrong magnetic order, or give one to a crystal that really has none."], "caution": "The crystal's structure or ground state is in some doubt; see the notes after the results.", "values": {"band_gap_eV": 0.0, "gap_of_one_spin_eV": 3.41, "sizes_of_the_largest_moments_within_atomic_spheres_μB": {"Mn": 3.16}}, "structure": {"cell": {"a": 10.252, "b": 5.725, "c": 7.646, "beta": 131.88}, "sites": [["Ag", "2a", 0, 0, 0], ["Mn", "4h", 0, 0.249, 0.5], ["Mn", "4i", 0.2563, 0, 0.5155], ["O", "4i", 0.1681, 0, 0.6669], ["O", "4i", 0.332, 0, 0.3428], ["O", "8j", 0.0875, 0.242, 0.3201]], "relaxed_in": "r²SCAN+U (U = 1.7 eV on Mn)", "starting_structure": "a calculated one from the Alexandria database"}, "ground_state": {"method": "r²SCAN+U", "program": "dft", "energy_above_hull_meV_per_atom": 78, "band_gap_eV": 0.0, "magnetic_order": "ferromagnetic"}, "notes_on_the_results": {"notes": ["It is a half-metal in HSE06: the minority spin has a gap of 3.41 eV, with the Fermi level about 1.5 eV above the gap's lower edge.", "In r²SCAN+U it is a half-metal too.", "The remaining notes are on the crystal's structure and ground state.", "The crystal comes out as a metal with its U, which suits insulators: a U favours moments, and an order of charges or orbitals that would open a gap can be missed."]}, "run_times": {"this_property": ["HSE06 single point with band energies, 2 runs (13 atoms, 100 k-points, bands at 7 k-points, spin-polarised): 45 to 48 s each on 16 vCPUs (AMD EPYC).", "PBEsol+U single point, 6 runs (13 atoms, 18 k-points, spin-polarised): 4 to 8 s each on 4 vCPUs (AMD EPYC), summing to 34 s.", "PBEsol+U search for the lowest filling of the orbitals (13 atoms, 18 k-points, spin-polarised, light settings): 7 s on 4 vCPUs (AMD EPYC).", "Together these used 28 vCPU-minutes."]}}